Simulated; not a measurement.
{"formula": "C20H18N2O8", "space_group": "P-1", "property": "relaxed structure and formation energy", "method": {"name": "r²SCAN+rVV10", "program": "dft", "known_error": "On molecular and organic crystals with hydrogen in our tests, none with a Hubbard U, it put 14 formation energies 0.1 eV per atom below their measured enthalpies, and made volumes 5% too small, on average. Its competing phases and elements may have used any of our builds. Put on one zero, their energies agreed within 0.13 meV per atom in nine of ten, but about one magnetic run in fifty ended in another state."}, "notes": ["The hull is built from a list of measured and predicted phases of these elements, in the same method. Most of those were relaxed by a learned potential and then loosely by DFT, which in a few left the potential's cell as it was.", "The formation energy leaves out zero-point energy, which matters with so much hydrogen, and in our tests those of compounds rich in N–H bonds lay 0.06 to 0.19 eV per atom below their measured enthalpies.", "The cohesive energy is relative to free atoms, and not to free molecules.", "An organic compound can lie far above the hull and still keep, since its bonds change only over high barriers.", "The groups are judged by their atoms' distances, and leave out bonds to metals.", "A label such as C1 counts that element's sites, in the structure's order.", "The formation energy is relative to graphite, H₂ molecules, O₂ molecules and N₂ molecules.", "Our list of phases has no other structure of this formula, so none was compared.", "In a crystal of molecules, the gap in r²SCAN+rVV10 was typically 35 to 45% narrower than by G₀W₀ in our tests."], "structure": {"cell": {"a": 5.629, "b": 8.64, "c": 10.694, "alpha": 112.32, "beta": 99.69, "gamma": 106.66}, "sites": [["C", "2i", 0.0231, 0.2286, 0.2615], ["C", "2i", 0.0373, 0.3618, 0.1006], ["C", "2i", 0.0413, 0.5225, 0.9515], ["C", "2i", 0.0487, 0.6621, 0.79], ["C", "2i", 0.1979, 0.2726, 0.0474], ["C", "2i", 0.2625, 0.1647, 0.1023], ["C", "2i", 0.3373, 0.7065, 0.4803], ["C", "2i", 0.4101, 0.2192, 0.6829], ["C", "2i", 0.4555, 0.8733, 0.2548], ["C", "2i", 0.4608, 0.2894, 0.5934], ["H", "2i", 0.0376, 0.7932, 0.6539], ["H", "2i", 0.1764, 0.4702, 0.9057], ["H", "2i", 0.1693, 0.5951, 0.7426], ["H", "2i", 0.2191, 0.0566, 0.2433], ["H", "2i", 0.2086, 0.8415, 0.3948], ["H", "2i", 0.2692, 0.2801, 0.9613], ["H", "2i", 0.2436, 0.2297, 0.7191], ["H", "2i", 0.3811, 0.0894, 0.0651], ["H", "2i", 0.3373, 0.3554, 0.5662], ["O", "2i", 0.1682, 0.7802, 0.46], ["O", "2i", 0.2711, 0.9127, 0.2989], ["O", "2i", 0.3322, 0.636, 0.5601], ["O", "2i", 0.4706, 0.0917, 0.8377], ["N", "2i", 0.1734, 0.1446, 0.2062]], "relaxed_in": "r²SCAN+rVV10", "before_relaxation": {"source": "a measured one from the Crystallography Open Database", "space_group": "P-1", "cell": {"a": 5.715, "b": 8.657, "c": 10.691, "alpha": 108.62, "beta": 99.88, "gamma": 105.56}, "sites": [["C", "2i", 0.017, 0.2296, 0.2534], ["C", "2i", 0.0344, 0.3677, 0.0942], ["C", "2i", 0.0499, 0.516, 0.9545], ["C", "2i", 0.0515, 0.6574, 0.7985], ["C", "2i", 0.19, 0.2821, 0.0412], ["C", "2i", 0.2537, 0.1724, 0.0971], ["C", "2i", 0.3381, 0.7118, 0.4844], ["C", "2i", 0.4343, 0.2317, 0.692], ["C", "2i", 0.4436, 0.8697, 0.2476], ["C", "2i", 0.4783, 0.2959, 0.5962], ["H", "2i", 0.039, 0.797, 0.67], ["H", "2i", 0.1664, 0.4681, 0.9231], ["H", "2i", 0.17, 0.591, 0.757], ["H", "2i", 0.202, 0.063, 0.234], ["H", "2i", 0.212, 0.839, 0.401], ["H", "2i", 0.26, 0.298, 0.961], ["H", "2i", 0.288, 0.248, 0.726], ["H", "2i", 0.359, 0.105, 0.063], ["H", "2i", 0.384, 0.361, 0.57], ["O", "2i", 0.175, 0.7912, 0.4662], ["O", "2i", 0.2695, 0.9158, 0.2943], ["O", "2i", 0.3388, 0.6452, 0.5689], ["O", "2i", 0.4869, 0.0944, 0.8446], ["N", "2i", 0.1652, 0.1485, 0.2006]]}}, "values": {"formation_energy_eV_per_atom": -0.344, "energy_above_hull_meV_per_atom": 225, "cohesive_energy_eV_per_atom": 5.11, "band_gap_eV": 2.36, "gap_is_direct": true, "least_direct_gap_eV": 2.36, "density_g_per_cm3": 1.57, "volume_Å3_per_atom": 9.12, "magnetic_order": "none", "covalent_groups_of_non_metals_per_formula_unit": {"C12H12N2": 1, "C4H3O4": 2}, "dimensions_of_bonding": 0, "is_polar": false, "nearest_neighbours_Å": {"H–O": 1.04, "H–N": 1.05, "C–H": 1.08, "C–O": 1.22, "C–C": 1.34}, "neighbours": {"C1 and C6": "1 H at 1.08 Å, 1 N at 1.34 Å and 1 C at 1.37 to 1.38 Å (N–C–C 120°)", "C2": "3 C (1 at 1.40, 1 at 1.41 and 1 at 1.45 Å)", "C3, C4, C5, C8 and C10": "1 H at 1.08 to 1.09 Å and 2 C at 1.34 to 1.49 Å (C–C–C 120 to 131°)", "C7 and C9": "2 O at 1.22 to 1.32 Å (121 to 123° apart) and 1 C at 1.49 Å", "H1, H2, H3, H6, H7, H8 and H9": "1 C at 1.08 to 1.09 Å", "H4": "1 N at 1.05 Å, facing 1 O at 1.64 Å (N–H···O 176°)", "H5": "1 O at 1.04 Å, facing 1 O at 1.43 Å (O–H···O 175°)", "O1": "1 H at 1.04 Å and 1 C at 1.32 Å", "O2, O3 and O4": "1 C at 1.22 to 1.29 Å", "N": "1 H at 1.05 Å and 2 C at 1.34 Å (C–N–C 122°)"}, "lowest_mixture_of_other_formulas": [{"formula": "C", "share_of_atoms": 0.396}, {"formula": "(NH4)2CO3·H2O", "space_group": "Pnma", "share_of_atoms": 0.354, "formation_energy_eV_per_atom": -0.855, "structure_is_from": "OQMD"}, {"formula": "H2O", "space_group": "R-3", "share_of_atoms": 0.25, "formation_energy_eV_per_atom": -1.067, "structure_is_from": "the Materials Project"}], "energy_above_that_mixture_meV_per_atom": 225}, "measured": ["Measured at an unlisted temperature: a = 5.715 Å, b = 8.657 Å, c = 10.691 Å, α = 108.62°, β = 99.88° and γ = 105.56° (Zhang et al., Acta Crystallographica C, 2002; COD 2013013). The relaxed volume is 5.5% smaller. In the measured cell, the relaxed fractional coordinates put every atom but H within 0.15 Å of its measured place, and every H within 0.26 Å. A measured place of H is often rough, above all where it was found with X-rays, which hardly see H and put it too near the atom that it is bonded to.", "Measured: volume 9.75 Å³/atom (293 K, diffraction).", "Measured: volume 9.98 Å³/atom (296 K, diffraction).", "Measured: volume 9.54 Å³/atom (291 K, diffraction)."], "notes_on_the_results": {"notes": ["DFT reaches this structure both by itself and after a learned potential has taken the relaxation's first steps. No distortion of lower symmetry was looked for, except any that an order of spins or orbitals brings, so the crystal may be unstable against one.", "Its volume ends 5% smaller than in the measured structure from which it began. The calculation leaves out thermal and zero-point expansion.", "The strongest bonds, judged by their lengths, form separate C₁₂H₁₂N₂ and C₄H₃O₄ groups, and the shortest contact between those is H–O at 1.64 Å. Between atoms other than H it is O–N at 2.69 Å.", "No moments survive from a start with parallel spins.", "The band gap is direct, at the zone-boundary point k = (0, 0.5, −0.5). The valence bands are as high at a point near k = (0.1, 0.47, −0.23), to within 0.01 eV. Here k is in the reciprocal axes of the conventional cell."]}, "run_times": {"relaxation_and_ground_state": ["The learned potential PET-MAD, first guess at the structure, which DFT may not use (48 atoms): 19 s on 4 vCPUs (Intel Xeon).", "r²SCAN+rVV10 single point, 2 runs (48 atoms, 24 k-points, spin-polarised): 13 s each on 16 vCPUs (Intel Xeon).", "r²SCAN+rVV10 relaxation, 5 runs (48 atoms): from 6 s (24 k-points, 2 steps) to 37 s (24 k-points, 14 steps) on 16 vCPUs, summing to 94 s.", "r²SCAN+rVV10 single point with band energies, 3 runs (48 atoms, 24 k-points): from 9 s (bands at 15 k-points) to 24 s (bands at 114 k-points) on 16 vCPUs (Intel Xeon), summing to 48 s.", "Together these used 46 vCPU-minutes."]}}